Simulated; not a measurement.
{"series": "Films of MgRh (space group Pm-3m) with diffuse faces", "what_changes": "the face and the current's direction", "about": "These values are gathered from the members' own records, and the series may have further members that aren't given here. A pair of members is compared in the methods that have both. The methods disagree on it if two put it in opposite orders, each by more than any stated margin, and it's otherwise too close to tell if one is within that margin. Signs are counted likewise. A percentage is null where the mean size is within the margin. Agreement between methods doesn't show that they're right.", "quantities": [{"quantity": "the resistivity at 10 nm and 295 K, in µΩ cm", "methods_and_checks": ["Plane-wave PAW DFT, on perfect crystals, each at its functional's own 0 K lattice. Each film or square line is a flawless single crystal at 295 K, with the bulk's bands, and with walls that are assumed to scatter every electron diffusely. Grain boundaries, liners, surface states and confinement are left out, so the narrowest widths only show that model's limit. It's solved in the relaxation-time approximation, in which each state takes the transport time of the nearest patch of the Fermi surface in the bulk's full Boltzmann solution for scattering by phonons. A mean is over 192 evenly spread orientations, as for long grains in series. This model passed its lab check on elemental metals' films. With diffuse faces the main method differed from 16 measured rises in resistivity of thin single-crystal films, of 6 elemental metals and nearly all from one laboratory, by 39% on average (12 too low), where our limit for passing is 50%, and gave about half of the one magnet's. It differed from 12 less certain values by a factor of 1.5 on average. An earlier study of this model missed a stricter limit on more films. Lines are unchecked. No compound has a firm check. The indices count a conventional cell whose a, b and c are 3.09, 3.09 and 3.09 Å."], "members": [{"member": "(001), with the current along [100]", "r²SCAN": 7.68, "PBEsol": 8.44, "RPBE": 8.7, "r²SCAN with spin–orbit coupling": 7.94}, {"member": "(001), with the current at right angles to [100]", "r²SCAN": 7.68, "PBEsol": 8.44, "RPBE": 8.7, "r²SCAN with spin–orbit coupling": 7.94}, {"member": "(110), with the current along [001]", "r²SCAN": 6.99, "PBEsol": 7.81, "RPBE": 7.97, "r²SCAN with spin–orbit coupling": 7.22}, {"member": "(110), with the current at right angles to [001]", "r²SCAN": 8.55, "PBEsol": 9.27, "RPBE": 9.48, "r²SCAN with spin–orbit coupling": 8.69}, {"member": "(111), with the current along [10-1]", "r²SCAN": 8.53, "PBEsol": 9.23, "RPBE": 9.46, "r²SCAN with spin–orbit coupling": 8.68}, {"member": "(111), with the current at right angles to [10-1]", "r²SCAN": 8.53, "PBEsol": 9.23, "RPBE": 9.46, "r²SCAN with spin–orbit coupling": 8.68}], "agreement": {"margin": 0.08, "all methods": {"on_each_member's_sign": {"agree": 6, "disagree": 0}, "on_each_pair's_order": {"agree": 11, "disagree": 0, "too_close_to_tell": 4}}, "PBEsol against r²SCAN": {"on_each_member's_sign": {"agree": 6, "disagree": 0}, "on_each_pair's_order": {"agree": 11, "disagree": 0, "too_close_to_tell": 4}, "mean_difference": 0.743, "mean_absolute_difference_as_percent_of_the_mean_size": 9.3, "mean_absolute_difference_in_changes_between_members_as_percent_of_their_mean_size": 7.3}, "RPBE against r²SCAN": {"on_each_member's_sign": {"agree": 6, "disagree": 0}, "on_each_pair's_order": {"agree": 11, "disagree": 0, "too_close_to_tell": 4}, "mean_difference": 0.968, "mean_absolute_difference_as_percent_of_the_mean_size": 12.1, "mean_absolute_difference_in_changes_between_members_as_percent_of_their_mean_size": 6.9}, "r²SCAN with spin–orbit coupling against r²SCAN": {"on_each_member's_sign": {"agree": 6, "disagree": 0}, "on_each_pair's_order": {"agree": 11, "disagree": 0, "too_close_to_tell": 4}, "mean_difference": 0.198, "mean_absolute_difference_as_percent_of_the_mean_size": 2.5, "mean_absolute_difference_in_changes_between_members_as_percent_of_their_mean_size": 9.0}}}]}